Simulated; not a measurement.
{"formula": "La5IrS4", "space_group": "I4/mmm", "property": "orbital make-up of the electronic states", "method": {"name": "r²SCAN+rVV10, with Löwdin's projections of the states", "program": "our DFT code", "known_error": "In our tests on 61 crystals, our DFT code and VASP agreed within 0.05 eV on a centre and 1 point on a share nine times in ten, but another choice of orbitals often changes a share by 10 to 60% of itself, and typically moves a centre by 0.1 eV, or by 0.3 for an early metal's d and 0.7 for a metal's p."}, "notes": ["Our DFT code projects the states on free atoms' orbitals, made orthogonal by Löwdin's method, and our own script averages over energy, so counts and shares are approximate.", "A shell's centre is the mean energy of the middle 80% of its filled states, over all its element's atoms, and its marks are the means around their 10% and 90% points. Its count includes its share of the bonds, so a formally empty shell has one too.", "Energies are from the Fermi level, and states are counted down to −12 eV, or −17 for La 5d and S 3p. A shell may have gaps between its marks, so its centre is a mean and needn't be a level. Weight in a distant band can pull a mark far out, and the centre too.", "Densities of states are of both spins, and are converged to about 5%, except beside narrow peaks and in dips. Those at the Fermi level are averaged over about 0.1 eV, so beside a steep edge they take in its tail.", "The rest of the states lies in shells that aren't named, such as most elements' outer s, or in no orbital, as between the atoms. Most metals' empty p shells aren't projected on, so their neighbours' counts and shares take in part of that weight.", "The d shell of La is wide enough to take in part of the neighbours' states, so its weight in the filled states and at the Fermi level can be too high.", "The f shell of La is empty in the free atom, so its count is mixed in from other states, and its weight in the filled states and at the Fermi level depends much on the projection.", "These states are calculated without spin–orbit coupling, which would split Ir 5d."], "structure": {"cell": {"a": 4.173, "c": 29.325}, "sites": [["La", "2a", 0, 0, 0], ["La", "4e", 0, 0, 0.202], ["La", "4e", 0, 0, 0.4032], ["Ir", "2b", 0, 0, 0.5], ["S", "4e", 0, 0, 0.1018], ["S", "4e", 0, 0, 0.3023]], "relaxed_in": "r²SCAN+rVV10", "starting_structure": "a calculated one from the Alexandria database"}, "values": {"filled_shells": {"La 5d": {"electrons_per_atom": 2.0, "centre_eV": null, "lower_mark_eV": null, "upper_mark_eV": -0.3}, "La 4f": {"electrons_per_atom": 0.2, "centre_eV": -2.51, "lower_mark_eV": -4.7, "upper_mark_eV": -0.2}, "Ir 5d": {"electrons_per_atom": 8.0, "centre_eV": -2.61, "lower_mark_eV": -3.3, "upper_mark_eV": -1.8}, "S 3p": {"electrons_per_atom": 4.5, "centre_eV": -4.54, "lower_mark_eV": -5.3, "upper_mark_eV": -3.8}}, "states_at_the_fermi_level_per_eV_per_atom": 0.62, "mean_states_per_eV_per_atom_in_ranges_from_the_fermi_level": {"−1.5 to 0 eV": 0.27, "−0.3 to 0 eV": 0.52, "0 to 0.3 eV": 0.56, "0 to 1.5 eV": 0.84}, "shares_at_the_fermi_level_percent": {"La 5d": 70, "La 4f": 11, "S 3p": 4, "Ir 5d": 4, "the rest": 11}, "states_at_the_fermi_level_per_eV_per_atom_of_its_element": {"La 5d": 0.87, "La 4f": 0.14, "Ir 5d": 0.22, "S 3p": 0.059}}, "ground_state": {"method": "r²SCAN+rVV10", "program": "our DFT code", "energy_above_hull_meV_per_atom": 20, "magnetic_order": "none"}, "notes_on_the_results": {"notes": ["Part of La 5d lies far down, among the s bands, which pull its lower mark down to −8.6 eV, and can pull its centre too, which comes out at −3.29 eV, so neither is given as a value.", "Within 1.5 eV of the Fermi level the density of states, per eV and atom and averaged over about 0.1 eV, is highest (1.85) at the upper end of that range. Within 1.5 eV of the Fermi level it is lowest (0.048) at −1.35 eV."]}, "run_times": {"this_property": ["Our DFT code, r²SCAN+rVV10 single point with density of states (10 atoms, 9×9×9 k-mesh, 16×16×16 k-mesh for the density of states): 52 s on 16 vCPUs (AMD EPYC)."]}}